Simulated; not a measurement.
{"film": "amorphous In–Ga–Zn oxide (In:Ga:Zn = 4:1:1)", "defect": "an oxygen vacancy", "method": "Plane-wave PAW DFT in VASP 6.6.1, with the potentials In_d, Ga_d_GW, Zn, O and H, at 450 eV, in a periodic amorphous cell of about 72 metal atoms, made self-consistent at the one k-point (¼, ¼, ¼). Each run begins with a rough one in PBEsol, which in a charged cell gives a BRMIX warning, as it starts from neutral atoms. Every run is a single point at a structure that r²SCAN relaxed in our DFT code, in a cell that a learned potential had quenched. A defect's structure is a minimum from a search about one site. It needn't be the lowest there, nor its charge the stable one. The cell has one defect for about 100 O, and a uniform background cancels any charge. Its O are matched to the perfect film's by the least movement, which also names any vacant site, and a distance from the defect is from the nearest of that site and its H. r²SCAN and LAK are meta-GGAs, and HSE06 is a screened hybrid. A quadrupole coupling, as NMR sees it, is C_Q = eQV_zz/h, where V_zz is the largest principal value in size of the electric field gradient at the nucleus, with the atoms at rest and no spin. η is that tensor's asymmetry, from 0 to 1, and near 1 the sign of C_Q means little. Q is 2.85783 for ²H, −25.58 for ¹⁷O, 772 for ¹¹⁵In, 107 for ⁷¹Ga and 122 for ⁶⁷Zn, in mb (Pyykkö, Mol. Phys. 116, 1328, 2018), the last good to 8%. The cores are frozen, so their polarisation is left out. The atoms described are any H, any hydroxyl's O, the nearest metal to any H on metal and, where electrons are trapped, the nearby metal or pair of metals whose spheres gain most s electrons in r²SCAN. Beside an H, those must also match the metals that hold the electrons in our DFT code. If that leaves no O or no metal, the most changed one is added, which is that within 4 Å whose 1s level the defect moves most, up or down. In, Ga and Zn count as bonded to O within 2.65, 2.35 and 2.5 Å, and to H within 2.45, 2.2 and 2.25, and H to O within 1.3.", "film's_making": "The film is modelled by 7 cubic, periodic and stoichiometric cells of 174 atoms, with no surface and no hydrogen of their own. A learned potential cooled each from a melt, at 10 K/ps from 1,900 to 700 K, at no pressure. 1 more of this film's cells was dropped for beginning to crystallise. r²SCAN relaxed the cells to zero pressure, though a cube keeps a shear stress of about 1 GPa, and aged them: it put a vacancy (neutral, and +2) or a proton at each O, or a hydride beside each metal atom, relaxed, undid that and relaxed again, and kept any form that was over 0.04 eV lower with no O–O or metal–metal bond. A wider search can still find lower ones. A sputtered or ALD film isn't made so, and its structure may differ.", "known_errors": "Against PySCF's r²SCAN with all electrons in 11 small molecules, the gradients at In, Ga and Zn were on average 10 to 12% too small with the usual potentials, and 2 to 4% with semicore ones, which free the next s and p shells. With either they were about 4% too small at O, and 3% too large at H. In four cells of amorphous InGaZnO₄, semicore potentials raised In's by 10%, Ga's by 9% and Zn's by 4%. No value here is corrected for that. In five defects' cells with the usual potentials, a cutoff of 600 eV or four k-points moved an element's in r²SCAN by under 1% on average. No larger cell was tried, and no second code has repeated a film.", "lab_check": "Against seven measured couplings of Zn, Ga and O in crystalline oxides and hydroxides, r²SCAN's median miss was 20%, which misses our bar of 15%, LAK's 20% and HSE06's 18%. r²SCAN's were 20 to 26% too small at three Ga, 43% at the one Zn, and up to 17% too large at three O. With semicore potentials, which we tried afterwards, its median miss was 18%. We found none at In or H, or in a film.", "series": "Quadrupole couplings: oxygen vacancies in amorphous In–Ga–Zn oxide (In:Ga:Zn = 4:1:1)", "cell": {"name": "cell 1, site 134, from a later search", "atoms_with_no_defect": "In48 Ga12 Zn12 O102", "side_Å": 13.16, "film's_density_g/cm³": 6.37}, "charge": "+2", "metals_about_the_vacant_site_in_the_perfect_film": "In3Ga", "atoms_within_4_Å_of_the_defect_or_described_below,_by_their_numbers_in_this_cell,_xyz_in_Å": "the vacant site: 0.00 0.00 0.00; O 90: 0.27 -0.57 1.67; Ga 54: -1.40 0.20 1.83; O 107: 1.24 2.10 0.40; O 146: -2.25 -0.89 0.56; In 6: -0.30 2.35 -0.96; In 18: -1.19 -2.06 -1.07; In 43: 2.52 0.48 0.55; Zn 71: 0.91 -2.35 1.08; O 75: -1.29 2.01 1.48; O 96: 0.89 -1.80 -2.04; O 120: -2.10 -0.60 -2.10; O 110: 0.13 1.39 -2.73; O 158: 2.59 -1.73 0.15; O 137: -2.32 2.22 -0.87; O 131: -0.22 -3.54 0.10; O 152: 3.17 0.78 -1.44; In 45: 0.50 2.71 2.27; In 4: -3.45 0.43 -0.87; In 42: 1.80 0.11 -3.12; In 8: 1.24 -0.75 3.61; O 105: 2.99 -0.24 2.50; Ga 51: 2.74 -2.33 -1.61", "nuclei": [{"nucleus": "¹⁷O of atom 146", "is": "the most changed O within 4 Å", "neighbours_(and_how_many_O_each_metal_has)": "Ga at 1.89 Å (4 O), Ga at 1.89 Å (4 O), In at 2.27 Å (5 O), In at 2.28 Å (6 O)", "from_the_defect_Å": 2.49, "in_the_perfect_film": "Ga at 1.86 Å (5 O), Ga at 1.89 Å (5 O), In at 2.23 Å (6 O), In at 2.29 Å (6 O)", "moved_from_there_Å": 0.18, "in_the_perfect_film_in_r²SCAN": {"C_Q_MHz": -2.44, "η": 0.25}, "C_Q_MHz": {"r²SCAN": 2.06, "LAK": 1.98, "HSE06": 2.1}, "η": {"r²SCAN": 0.79, "LAK": 0.79, "HSE06": 0.78}}, {"nucleus": "¹¹⁵In of atom 18", "is": "the most changed metal within 4 Å", "neighbours": "O at 2.01, 2.12, 2.12, 2.27 and 2.31 Å; nearest metal Zn at 3.01 Å", "from_the_defect_Å": 2.61, "in_the_perfect_film": "O at 2.07, 2.18, 2.21, 2.24, 2.29 and 2.31 Å; nearest metal Zn at 2.97 Å", "moved_from_there_Å": 0.45, "in_the_perfect_film_in_r²SCAN": {"C_Q_MHz": -202, "η": 0.74}, "C_Q_MHz": {"r²SCAN": -366, "LAK": -363, "HSE06": -388}, "η": {"r²SCAN": 0.94, "LAK": 0.94, "HSE06": 0.93}}], "other_atoms_within_4_Å": {"columns": "the atom (and its neighbours), its distance from the defect in Å, C_Q in MHz in the perfect film in r²SCAN, the same here in r²SCAN, LAK and HSE06, and η here in r²SCAN", "rows": ["O 90 (InGaZn, was In2GaZn) 1.79 -1.60 -3.37 -3.16 -3.50 0.55", "Ga 54 (4 O, was 5 O) 2.31 11.6 18.4 18.4 18.9 0.60", "O 107 (In3) 2.47 2.69 5.02 4.63 5.25 0.38", "In 6 (4 O, was 6 O) 2.56 184 210 209 225 0.83", "In 43 (5 O) 2.63 137 267 265 280 0.60", "Zn 71 (4 O) 2.74 -23.9 -13.8 -14.1 -14.5 0.54", "O 75 (InGa2, was In2Ga2) 2.81 4.50 4.72 4.44 4.88 0.69", "O 96 (In3Ga) 2.87 -1.76 -1.60 -1.56 -1.63 0.92", "O 120 (In3) 3.03 4.07 4.93 4.46 5.25 0.49", "O 110 (In4) 3.06 -2.15 -2.67 -2.43 -2.84 0.87", "O 158 (In2GaZn) 3.12 -2.56 -2.36 -2.24 -2.46 0.74", "O 137 (In2Ga) 3.33 3.94 4.47 4.14 4.65 0.34", "O 131 (In3Zn) 3.55 -2.33 -1.94 -1.85 -2.00 0.70", "O 152 (In4) 3.57 3.56 2.85 2.60 3.04 0.59", "In 45 (5 O) 3.57 177 187 185 197 0.84", "In 4 (6 O) 3.58 120 221 219 232 0.44", "In 42 (6 O) 3.60 258 -254 251 -269 1.00", "In 8 (6 O) 3.89 317 -264 -264 -278 0.87", "O 105 (In4, was In3) 3.91 5.61 -2.95 -2.79 -3.10 0.92", "Ga 51 (4 O, was 5 O) 3.94 23.0 24.7 24.9 25.5 0.32"]}, "run_times": ["r²SCAN ground state, with core levels and field gradients, in VASP, 2 runs (173 to 174 atoms): 469 to 475 s each on 16 vCPUs (AMD EPYC, Intel Xeon).", "LAK ground state, with core levels and field gradients, in VASP (173 atoms): 957 s on 16 vCPUs (AMD EPYC).", "HSE06 ground state, with core levels and field gradients, in VASP (173 atoms): 2,631 s on 16 vCPUs (Intel Xeon)."]}